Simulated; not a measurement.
{"formula": "VCl3", "space_group": "P-1", "property": "altermagnetism and spin splitting", "method": {"name": "r²SCAN+U+rVV10 (U = 1 eV on V)", "program": "dft", "known_error": "Its classing of a given order agreed with a second analysis for all 137 antiferromagnets in our tests, so it is as sure as the calculated order and structure."}, "notes": ["The remaining notes are on the crystal's structure and ground state.", "In our tests on five chlorides and bromides, the gap in r²SCAN with a U was up to 1.5 eV too narrow.", "r²SCAN+U+rVV10 can choose the wrong magnetic order, or give one to a crystal that really has none.", "With a U, an order of the d orbitals can distort a crystal far more than it really does."], "values": {"is_altermagnet": false, "largest_spin_moment_within_a_sphere_μB": 1.75}, "structure": {"cell": {"a": 6.045, "b": 6.046, "c": 6.729, "alpha": 64.07, "beta": 63.37, "gamma": 61.17}, "sites": [["V", "2i", 0.1708, 0.171, 0.0005], ["Cl", "2i", 0.0661, 0.4189, 0.2364], ["Cl", "2i", 0.2229, 0.9326, 0.7671], ["Cl", "2i", 0.4251, 0.7763, 0.2366]], "relaxed_in": "r²SCAN+U+rVV10 (U = 1 eV on V)", "starting_structure": "a measured one from the Crystallography Open Database"}, "ground_state": {"method": "r²SCAN+U+rVV10", "program": "dft", "energy_above_hull_meV_per_atom": 0, "magnetic_order": "antiferromagnetic"}, "notes_on_the_results": {"notes": ["In the calculated order, spins are parallel out to 3.49 Å, and opposed in all of the V–V pairs at 3.56 Å. The real crystal's pattern can be another.", "It isn't an altermagnet, since a translation takes one spin's atoms to the other's, which makes the two spins' bands the same at every k-point. None of the orders that were searched is one.", "The remaining notes are on the crystal's structure and ground state.", "The crystal's relaxation began in space group R-3 with 8 atoms in the primitive cell, and didn't keep that symmetry."]}}